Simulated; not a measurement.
{"formula": "Pt5Zn", "space_group": "C2/m", "property": "plasma frequency and Fermi velocity", "method": {"name": "r²SCAN", "program": "The DFT code and BoltzTraP2 26.3.1", "known_error": "In our tests on 28 metals, its plasma frequencies missed the measured ones by 13% in the median and were mostly too high, most of all in the magnets Fe and FeSn, at 1.7 and 2.6 times the measured."}, "notes": ["BoltzTraP2 interpolated the bands from 4730 irreducible k-points. The sums over the Fermi surface are at 300 K, without spin–orbit coupling. The plasma frequency is Drude's, unscreened. All electrons are taken to have one mean free path λ, which isn't calculated. Correlations that make electrons heavier are left out."], "structure": {"cell": {"a": 12.07, "b": 2.774, "c": 5.524, "beta": 103.73}, "sites": [["Pt", "2a", 0, 0, 0], ["Pt", "4i", 0.3335, 0, 0.6678], ["Pt", "4i", 0.3407, 0, 0.176], ["Zn", "2c", 0, 0, 0.5]], "relaxed_in": "r²SCAN", "starting_structure": "a calculated one from the Alexandria database"}, "values": {"plasma_frequency_eV": 5.82, "rms_fermi_velocity_1e5_m_per_s": 4.59, "resistivity_times_mean_free_path_1e-16_ohm_m2": 7.82, "lowest_plasma_frequency_eV": 4.25, "highest_plasma_frequency_eV": 7.07, "resistivity_times_mean_free_path_along_best_axis_1e-16_ohm_m2": 5.42, "resistivity_times_mean_free_path_along_worst_axis_1e-16_ohm_m2": 12.9}, "ground_state": {"method": "r²SCAN", "program": "dft", "energy_above_hull_meV_per_atom": 20, "magnetic_order": "none"}, "notes_on_the_results": {"notes": ["The plasma frequency is 7.07 eV along b, 5.81 at 13° from the normal to the ab plane and 4.25 at 13° from a, with a root mean square of 5.82. On their own k-mesh, these sums have 0.92 states per eV and atom at the Fermi level.", "The resistivity times λ is 5.42 × 10⁻¹⁶ Ω m² along b, 8.21 at 3° from the normal to the ab plane and 12.9 at 3° from a, with a harmonic mean of 7.82.", "The remaining notes are on the crystal's structure and ground state.", "The crystal lies 20 meV per atom above another structure of this formula, one from Alexandria in space group Cmmm."]}, "run_times": {"this_property": ["r²SCAN single point with band energies, 11 runs (6 atoms, 525 k-points): from 7 s (bands at 320 k-points) to 39 s (bands at 1,183 k-points) on 16 vCPUs, summing to 2.6 min.", "BoltzTraP2, band interpolation and Boltzmann transport, 3 runs (6 atoms, 9 bands): from 11 s (262 irreducible k-points) to 23 s (1,598 irreducible k-points) on 4 vCPUs (Intel Xeon), summing to 49 s.", "BoltzTraP2, band interpolation and Boltzmann transport (6 atoms, 9 bands, 4,730 irreducible k-points): 63 s on 32 vCPUs (Intel Xeon).", "Together these used 78 vCPU-minutes."]}}